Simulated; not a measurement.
{"formula": "LuCo3B2", "space_group": "P6/mmm", "property": "relaxed structure and ground state", "method": {"name": "MS2", "program": "VASP 6.6.1", "in_general": "The crystal is relaxed with density functional theory in VASP, a plane-wave PAW code, using MS2, a meta-GGA functional, with spin. DFT starts from a learned potential's guess (PET-MAD or PET-OMat) where that lies near the starting structure, and from the starting structure too where the guess goes far. A few collinear magnetic orders are tried wherever a moment survives, and the relaxation keeps the starting symmetry unless such an order lowers it. All this is at 0 K, for perfectly ordered crystals, without zero-point energy, spin–orbit coupling, a Hubbard U or long-range dispersion forces. VASP gives the energies, forces and stresses, and our own optimiser moves the atoms and the cell, with the stress corrected for the finite cutoff. In our tests, runs on one structure settled in states up to 0.17 eV per atom apart, and volumes were up to 8% too small.", "caveats": ["In our tests on magnetic metals, MS2's runs in VASP on one structure settled in states up to 0.17 eV per atom apart."]}, "structure": {"cell": {"a": 4.976, "c": 2.921}, "sites": [["Lu", "1a", 0, 0, 0], ["Co", "3g", 0.5, 0, 0.5], ["B", "2c", "1/3", "2/3", 0]], "relaxed_in": "MS2", "starting_structure": "a measured one from the Crystallography Open Database", "before_relaxation": {"space_group": "P6/mmm", "cell": {"a": 4.959, "c": 3.035}, "sites": [["Lu", "1a", 0, 0, 0], ["Co", "3g", 0.5, 0, 0.5], ["B", "2c", "1/3", "2/3", 0]]}}, "values": {"volume_Å3_per_atom": 10.44, "density_g_per_cm3": 9.9, "formation_energy_eV_per_atom": -0.395, "band_gap_eV": 0.0, "magnetic_order": "ferrimagnetic", "net_spin_moment_μB_per_formula_unit": 0.24, "largest_atomic_spin_moment_μB": 0.57}, "measured": ["Measured at an unlisted temperature: a = 4.959 Å and c = 3.035 Å (Dopovidi Akademii Nauk Ukrains'koi RSR, Seriya A: Fiziko-Tekhnichni ta Matematichni Nauki, page 939, 1969; COD 1510620). The relaxed volume is 3.1% smaller."], "notes_on_the_results": {"notes": ["Relaxed LuCo₃B₂: space group P6/mmm, 6 atoms in the primitive cell, 10.44 Å³ per atom, 9.90 g/cm³", "Neighbours: Lu has 6 B at 2.87 Å, 12 Co at 2.89 Å and 2 Lu at 2.92 Å. Co has 4 B at 2.05 Å, 4 Co at 2.49 Å and 4 Lu at 2.89 Å. B has 6 Co at 2.05 Å and 3 Lu at 2.87 Å [BCo₆Lu₃ tricapped trigonal prism].", "Formation energy: −0.395 eV per atom, from hcp Lu (space group P6_3/mmc), ferromagnetic fcc Co (space group Fm-3m, not its usual form) and α-rhombohedral B (space group R-3m).", "Magnetism: ferrimagnetic, with a net moment of 0.24 μB per formula unit (μ₀M = 0.045 T). Spins are opposed in 2/3 of the Co–Co pairs at 2.49 Å and in none at 2.92 Å. The moments within atomic spheres, whose radii are about 0.4 of each atom's shortest bond and so grow with it, are Co 0.44 and −0.57 μB.", "This is the lowest state found from seven collinear starts. On the structure relaxed from parallel spins, rougher runs with fewer k-points give the states these energies in meV per Co, by the share of Co–Co pairs that are opposed: this order (2/3 at 2.48 Å), −11.0; 1/3 at 2.48 Å, −7.2; parallel (0.4 μB on Co), 0; no moments, +37. With each relaxed and with the full k-points, this state lies 9.3 meV per Co below parallel spins.", "Band gap (MS2): none, so it is a metal. The density of states at the Fermi level, averaged over about 0.1 eV, is 0.32 per eV per atom. Its spin polarisation is 4%, in favour of the majority spin."], "on_the_method": {"caveats": ["Its ground state is ferrimagnetic by opposed spins, unequal in size or number, on sites that are all alike in the starting structure."]}}, "run_times": {"this_calculation": ["VASP, MS2 single point, 10 runs: from 77 s (6 atoms, 96 k-points, spin-polarised, light settings) to 15 min (12 atoms, 294 k-points, spin-polarised, light settings) on 4 vCPUs, summing to 71 min.", "VASP, MS2 single point, 5 runs (spin-polarised): from 7.0 min (6 atoms, 896 k-points) to 23 min (12 atoms, 448 k-points) on 16 vCPUs, summing to 58 min.", "The learned potential PET-OMat, finite-difference Hessian to precondition DFT's relaxation, 4 runs: from 7 s to 14 s (both of those: 6 atoms) on 4 vCPUs (AMD EPYC), summing to 44 s.", "VASP, MS2 relaxation, 3 runs (6 atoms, spin-polarised, 4 steps): from 7.9 min (360 k-points) to 28 min (896 k-points) on 16 vCPUs, summing to 54 min.", "VASP, MS2 relaxation (12 atoms, 448 k-points, spin-polarised, 4 steps): 74 min on 32 vCPUs (AMD EPYC).", "VASP, MS2 single point with band energies (6 atoms, 896 k-points, bands at 289 k-points, spin-polarised): 15 min on 16 vCPUs (AMD EPYC).", "Together these used 78 vCPU-hours."]}}